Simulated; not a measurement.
{"formula": "Ca6MgAl2", "space_group": "Immm", "property": "magnetic moments under pressure", "method": {"name": "r²SCAN, from cells of slightly less and more volume with the shape and atoms relaxed, at 0 K", "program": "dft", "known_error": "In our tests of r²SCAN on three strongly magnetic metals, the net moment's fall with pressure was within 12% of the measured one in two of them, but three times too small in YFe₂, and in 29 crystals whose d ln m/d ln V was 1 or more, another meta-GGA found no magnetic order in half, and typically differed by a factor of two in the rest."}, "caution": "The crystal's structure or ground state is in some doubt; see the notes after the results.", "values": {"log_moment_slope_with_log_volume": null, "hydrostatic_bulk_modulus_GPa": null}, "structure": {"cell": {"a": 10.064, "b": 10.423, "c": 11.627}, "sites": [["Ca", "8l", 0, 0.3053, 0.3247], ["Ca", "8m", 0.2019, 0, 0.2439], ["Ca", "8n", 0.1878, 0.2811, 0], ["Mg", "2a", 0, 0, 0], ["Mg", "2c", 0.5, 0.5, 0], ["Al", "4e", 0.3557, 0, 0], ["Al", "4j", 0.5, 0, 0.3872]], "relaxed_in": "r²SCAN", "starting_structure": "a calculated one from the Alexandria database"}, "ground_state": {"method": "r²SCAN", "program": "dft", "energy_above_hull_meV_per_atom": 44, "magnetic_order": "ferrimagnetic", "kind_of_order_is_decided_in_this_method": false}, "notes_on_the_results": {"notes": ["Under pressure the cell's shape doesn't follow smoothly, so the numbers that follow may be far off, and don't count as results. With 2% less and more volume (steps of 0.02 in ln V), and the shape and atoms relaxed, in the same magnetic order, the pressure changes by +0.49 and −0.55 GPa, which is a bulk modulus of 25.9 GPa. Each 1% of volume changes a by 0.39%, b by 0.31% and c by 0.30%. The moments are too weak for a slope, at 0.000 μB per atom. From the squeezed cell to the stretched one, the integral of the spin density's size is 0.199, 0.000 and 0.193 μB per atom.", "The remaining notes are on the crystal's structure and ground state.", "DFT often gives a metal weak moments that the real one lacks, so this one's may not be real."]}, "run_times": {"this_property": ["r²SCAN relaxation in a fixed cell, 12 runs (18 atoms, 192 k-points, spin-polarised): from 2.8 min (3 steps) to 9.0 min (4 steps) on 16 vCPUs (Intel Xeon), summing to 62 min."]}}